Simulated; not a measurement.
{"material": "amorphous SiO₂/largely crystalline HfO₂ with an oxide layer of 50% Mo and 50% Ti", "family": "dipole layers between amorphous silica and largely crystalline hafnia", "design": {"dopant": "Mo", "codopant": "Ti", "share": 50}, "added_cations_1e14_per_cm2": {"Mo": 3.63, "Ti": 3.63}, "method": "Learned potentials made this structure. NEP89 quenched the two films, and PET-MAD relaxed them, and then, with every mass set to 25 u, melted the middle of the stack at 5000 K, held it at 3200 K for 4.5 ps, cooled it to 1400 K in 9 ps and then to 100 K, and relaxed it. r²SCAN at 500 eV (PAW, Γ point, dipole correction) then relaxed it for up to 12 steps, towards 0.12 eV/Å. Atoms tagged 0 stayed where the potentials put them, and those tagged 2 moved as one body. The undoped stacks' and crystalline oxides' values were calculated beforehand in the DFT code, with the same PAW files. A threshold shift is the vacuum step of a blank, which is the same stack with a layer of HfO₂, less this stack's.", "check_against_measurements": "This method missed its check: for six elements, differences between mean shifts were 0.32 V off, where 0.25 was allowed and predicting no change gives 0.44. That supports a large change's direction, and not its size. The other quantities are unchecked. No measured shift was compared for Mo. Measured with Ti alone, in other stacks: about +0.25 V for 1 nm of its oxide (Maeng et al., Applied Physics Letters 96, 082905, 2010).", "limits": "There is no silicon channel, gate metal or fixed charge, and the layer was put at the interface by hand. The potentials have no explicit long-range electrostatics. PET-MAD's energies favour large dipoles more than r²SCAN's do, so it probably exaggerates differences between layers. The slab's free faces can set its gap. The melt's height is fixed by an assumed volume for each oxide, which the added thickness mostly repeats.", "note": "This is one small glass. Its step scatters from glass to glass by 0.6 to 1.2 V, depending on the layer, so only the mean of many is a prediction. A state's shares are as the DFT code divides it among the atoms, and another division would give other shares.", "zero_of_the_shifts": "The blank only adds HfO₂ to HfO₂, which should shift nothing, yet its vacuum step lies 0.26 ± 0.05 V from that of the stack with no layer, for an unknown cause. So the zero of these shifts is unsure by about that much, and those from the blank were mostly more negative than the measured ones.", "threshold_shift_of_all_cells_V": {"mean": -0.268, "standard_error": 0.067, "cells": 127, "mean_from_the_stack_with_no_layer": -0.002}, "r2SCAN": {"vacuum_step_hafnia_less_silica_eV": -1.761, "slab_gap_eV": 2.478, "highest_filled_state_shares": {"O": 0.93, "Si": 0.0, "Hf": 0.05, "Ti": 0.01, "Mo": 0.01}, "lowest_empty_state_shares": {"O": 0.35, "Si": 0.01, "Hf": 0.01, "Ti": 0.08, "Mo": 0.55}, "threshold_shift_V": 0.994, "largest_force_left_eV_per_angstrom": 0.112, "dopants": {"Mo": {"effective_coordination_number": 4.27, "oxygen_bond_angstrom": 1.82, "share_of_its_oxygens_on_Si": 0.11, "share_of_its_oxygens_on_Hf": 0.47}, "Ti": {"effective_coordination_number": 4.9, "oxygen_bond_angstrom": 1.905, "share_of_its_oxygens_on_Si": 0.05, "share_of_its_oxygens_on_Hf": 0.67}}, "Si_O_Si_bridges": 46, "oxygens_on_one_Si": 4, "O_O_bonds": 0}, "structure_from_the_learned_potentials": {"cell_angstrom": [10.5, 10.5, 30.0], "elements": "O Si Si O O Si Si O O Si O O O O O O Si Si O O O O O Si O O O O O Si O O Si Si Si O O O O O Si O Si O O Si O Si O O O O O O Si Si Si O Si O Si O O O O O Si Si Si O O O O O Hf O O O O O Hf O Hf O Hf O O O O Hf O O O O O Hf O Hf Hf O Hf O O Hf Hf O O O O Hf O O Hf O O Hf Hf O Hf Hf O Hf Hf O O O Hf O O O O Hf O Hf O O Hf Hf O O O O O O O O O Ti O O O O O O O Ti Ti O Mo Mo O O O O Mo O Mo O O Ti O O", "tags": "1000100101101101111100110000111110100111001011001001100111001011001001112222122121212212112222211222212112121122122112121111112121122112221111111111111111111111111111111111", "positions_angstrom": [[0.115, 3.829, 9.971], [0.858, 0.258, 6.573], [0.683, 7.931, 6.225], [0.767, 7.976, 7.855], [6.043, 2.76, 12.171], [5.648, 7.048, 6.48], [1.409, 3.101, 6.638], [4.131, 5.782, 11.939], [6.904, 7.275, 5.427], [2.386, 1.506, 12.041], [10.298, 9.34, 12.615], [8.52, 2.298, 8.1], [3.845, 1.627, 11.383], [5.768, 0.145, 11.858], [2.857, 6.079, 7.945], [2.056, 0.084, 12.742], [2.646, 5.256, 11.456], [5.436, 1.59, 11.255], [9.077, 7.352, 11.273], [2.357, 8.61, 9.489], [10.346, 3.455, 6.38], [1.143, 9.414, 5.691], [5.864, 9.864, 16.36], [9.432, 8.916, 11.348], [4.306, 6.373, 5.824], [8.108, 4.556, 6.879], [7.948, 8.412, 7.512], [8.141, 2.042, 5.627], [8.001, 9.617, 11.482], [7.48, 2.505, 9.368], [8.851, 4.878, 11.484], [2.001, 6.357, 10.468], [5.19, 6.733, 11.126], [8.178, 8.204, 5.891], [6.44, 9.391, 11.149], [1.36, 10.481, 8.096], [1.685, 6.778, 5.697], [1.463, 1.712, 10.693], [6.361, 9.339, 9.518], [1.284, 8.909, 14.734], [8.206, 0.493, 6.181], [6.148, 6.028, 7.628], [0.934, 3.691, 13.374], [6.993, 0.261, 7.276], [1.625, 5.014, 12.681], [0.836, 10.013, 13.642], [1.627, 2.932, 8.225], [8.802, 3.104, 6.704], [10.21, 9.367, 9.986], [5.395, 8.51, 7.209], [6.852, 3.969, 9.13], [8.461, 2.398, 10.657], [4.45, 7.042, 9.719], [9.749, 0.4, 6.695], [2.838, 5.842, 6.351], [1.54, 3.081, 9.807], [8.23, 6.121, 10.699], [6.635, 6.045, 10.949], [6.639, 9.308, 7.944], [1.596, 1.596, 6.005], [9.553, 3.487, 11.131], [2.412, 4.269, 6.065], [5.626, 8.149, 11.792], [6.147, 1.649, 9.766], [9.667, 7.594, 5.702], [8.064, 9.692, 5.186], [2.878, 7.066, 9.297], [0.899, 9.18, 8.946], [7.376, 5.182, 8.196], [8.42, 6.04, 9.087], [10.275, 2.977, 12.453], [2.747, 3.939, 10.489], [4.611, 6.599, 23.003], [4.281, 8.349, 24.814], [3.132, 10.099, 24.388], [7.09, 4.849, 24.767], [0.751, 4.846, 21.211], [9.534, 8.352, 24.811], [7.132, 10.102, 22.808], [8.047, 8.366, 17.816], [0.469, 1.349, 23.281], [0.478, 10.127, 19.288], [5.725, 4.848, 23.289], [8.63, 4.864, 21.119], [3.135, 3.099, 24.385], [1.838, 4.854, 24.764], [8.884, 3.31, 19.242], [7.138, 6.593, 22.806], [3.247, 0.143, 18.793], [7.375, 10.147, 20.636], [4.608, 3.099, 22.995], [4.607, 10.102, 23.003], [9.86, 6.603, 22.998], [1.836, 1.349, 24.754], [9.533, 4.854, 24.814], [2.033, 10.172, 20.599], [3.743, 6.516, 19.28], [8.388, 6.6, 24.391], [5.723, 1.351, 23.292], [9.531, 1.345, 24.809], [8.387, 3.1, 24.396], [3.271, 4.858, 21.016], [1.883, 3.103, 22.801], [4.747, 4.785, 19.529], [9.035, 5.501, 14.746], [7.139, 3.1, 22.809], [0.312, 8.359, 17.314], [9.859, 3.103, 23.005], [0.75, 1.411, 21.091], [7.51, 3.119, 20.736], [9.853, 10.099, 22.993], [7.092, 8.349, 24.759], [7.749, 6.446, 17.342], [1.883, 10.096, 22.8], [1.887, 6.599, 22.801], [4.696, 1.425, 19.584], [7.479, 6.603, 20.709], [4.278, 1.354, 24.813], [9.989, 1.518, 19.386], [3.135, 6.598, 24.389], [0.776, 3.271, 19.257], [2.149, 3.114, 20.73], [2.202, 6.621, 20.696], [8.557, 8.422, 20.622], [0.82, 8.32, 21.07], [0.114, 4.129, 14.675], [0.474, 4.853, 23.286], [8.899, 6.287, 19.168], [1.84, 8.351, 24.758], [2.145, 2.592, 13.243], [8.418, 0.164, 18.89], [8.386, 10.099, 24.39], [7.089, 1.354, 24.768], [10.135, 8.178, 19.25], [5.922, 10.011, 19.12], [4.28, 4.845, 24.808], [0.473, 8.353, 23.283], [5.721, 8.35, 23.289], [4.925, 1.534, 17.47], [7.524, 4.207, 16.985], [6.053, 4.858, 21.11], [3.259, 1.302, 21.032], [8.589, 1.378, 20.961], [6.019, 8.244, 21.065], [4.172, 8.486, 17.762], [3.346, 8.518, 20.591], [0.1, 0.711, 14.514], [4.789, 8.071, 19.475], [10.104, 7.02, 14.211], [1.94, 6.495, 15.944], [0.808, 6.443, 19.282], [5.713, 2.947, 15.219], [3.138, 10.405, 15.845], [4.938, 4.37, 17.403], [6.179, 3.026, 19.164], [10.053, 4.785, 19.762], [7.418, 10.054, 17.406], [9.682, 6.129, 16.584], [4.218, 10.216, 17.106], [6.115, 3.124, 16.966], [10.115, 1.707, 17.13], [7.529, 4.622, 13.692], [8.745, 9.98, 15.942], [8.304, 2.097, 14.409], [0.602, 7.476, 15.763], [7.512, 1.487, 16.802], [9.225, 1.17, 15.71], [7.392, 6.492, 15.489], [3.61, 3.115, 19.301], [6.869, 3.059, 13.739], [6.248, 6.501, 19.016], [6.039, 1.326, 21.147]]}, "structure_after_r2SCAN": {"cell_angstrom": [10.5, 10.5, 30.0], "elements": "O Si Si O O Si Si O O Si O O O O O O Si Si O O O O O Si O O O O O Si O O Si Si Si O O O O O Si O Si O O Si O Si O O O O O O Si Si Si O Si O Si O O O O O Si Si Si O O O O O Hf O O O O O Hf O Hf O Hf O O O O Hf O O O O O Hf O Hf Hf O Hf O O Hf Hf O O O O Hf O O Hf O O Hf Hf O Hf Hf O Hf Hf O O O Hf O O O O Hf O Hf O O Hf Hf O O O O O O O O O Ti O O O O O O O Ti Ti O Mo Mo O O O O Mo O Mo O O Ti O O", "tags": "1000100101101101111100110000111110100111001011001001100111001011001001112222122121212212112222211222212112121122122112121111112121122112221111111111111111111111111111111111", "positions_angstrom": [[0.22, 3.833, 10.052], [0.858, 0.258, 6.573], [0.683, 7.931, 6.225], [0.767, 7.976, 7.855], [6.218, 2.66, 12.369], [5.648, 7.048, 6.48], [1.409, 3.101, 6.638], [4.205, 5.737, 11.929], [6.904, 7.275, 5.427], [2.518, 1.401, 11.98], [10.394, 9.242, 12.672], [8.52, 2.298, 8.1], [3.988, 1.625, 11.396], [5.9, 0.118, 11.925], [2.857, 6.079, 7.945], [2.22, -0.073, 12.599], [2.726, 5.199, 11.454], [5.582, 1.577, 11.362], [9.242, 7.268, 11.249], [2.348, 8.581, 9.5], [10.346, 3.455, 6.38], [1.143, 9.414, 5.691], [6.458, 9.761, 16.536], [9.52, 8.842, 11.384], [4.306, 6.373, 5.824], [8.108, 4.556, 6.879], [7.948, 8.412, 7.512], [8.141, 2.042, 5.627], [8.058, 9.469, 11.539], [7.531, 2.525, 9.393], [8.834, 4.823, 11.476], [2.051, 6.314, 10.502], [5.223, 6.728, 11.118], [8.178, 8.204, 5.891], [6.493, 9.35, 11.17], [1.36, 10.481, 8.096], [1.685, 6.778, 5.697], [1.582, 1.661, 10.657], [6.413, 9.342, 9.534], [1.571, 8.778, 14.684], [8.206, 0.493, 6.181], [6.148, 6.028, 7.628], [1.073, 3.552, 13.389], [6.993, 0.261, 7.276], [1.743, 4.882, 12.697], [1.074, 9.852, 13.587], [1.627, 2.932, 8.225], [8.802, 3.104, 6.704], [10.251, 9.385, 10.029], [5.395, 8.51, 7.209], [6.852, 3.969, 9.13], [8.557, 2.382, 10.646], [4.466, 7.027, 9.718], [9.749, 0.4, 6.695], [2.838, 5.842, 6.351], [1.619, 3.059, 9.809], [8.295, 6.099, 10.69], [6.7, 6.11, 10.942], [6.639, 9.308, 7.944], [1.596, 1.596, 6.005], [9.622, 3.476, 11.164], [2.412, 4.269, 6.065], [5.602, 8.151, 11.795], [6.235, 1.66, 9.859], [9.667, 7.594, 5.702], [8.064, 9.692, 5.186], [2.888, 7.044, 9.31], [0.899, 9.18, 8.946], [7.376, 5.182, 8.196], [8.453, 6.014, 9.075], [10.326, 2.959, 12.497], [2.848, 3.906, 10.459], [5.325, 6.471, 23.199], [4.995, 8.22, 25.01], [3.846, 9.971, 24.584], [7.804, 4.721, 24.964], [1.435, 4.729, 21.39], [10.248, 8.224, 25.007], [7.846, 9.974, 23.004], [8.607, 8.246, 18.0], [1.182, 1.221, 23.478], [1.17, 9.99, 19.444], [6.439, 4.72, 23.485], [9.327, 4.741, 21.309], [3.849, 2.97, 24.582], [2.551, 4.726, 24.96], [9.535, 3.185, 19.424], [7.852, 6.465, 23.002], [3.911, -0.048, 19.057], [8.074, 10.021, 20.835], [5.322, 2.971, 23.191], [5.321, 9.974, 23.199], [10.573, 6.474, 23.194], [2.55, 1.221, 24.95], [10.247, 4.726, 25.01], [2.711, 10.032, 20.792], [4.385, 6.371, 19.483], [9.102, 6.471, 24.587], [6.437, 1.223, 23.489], [10.245, 1.217, 25.006], [9.1, 2.972, 24.592], [3.943, 4.724, 21.222], [2.597, 2.975, 22.998], [5.408, 4.642, 19.738], [9.369, 5.323, 14.963], [7.852, 2.971, 23.006], [0.862, 8.205, 17.403], [10.573, 2.975, 23.202], [1.431, 1.267, 21.266], [8.18, 2.981, 20.922], [10.567, 9.971, 23.189], [7.806, 8.221, 24.956], [8.278, 6.342, 17.558], [2.597, 9.968, 22.997], [2.601, 6.47, 22.997], [5.352, 1.28, 19.792], [8.163, 6.486, 20.906], [4.991, 1.225, 25.01], [10.658, 1.383, 19.552], [3.849, 6.47, 24.585], [1.431, 3.134, 19.454], [2.817, 2.977, 20.922], [2.856, 6.488, 20.886], [9.247, 8.29, 20.788], [1.502, 8.2, 21.258], [0.376, 3.883, 14.79], [1.188, 4.725, 23.483], [9.531, 6.154, 19.331], [2.554, 8.223, 24.954], [2.234, 2.426, 13.216], [9.126, -0.009, 19.078], [9.1, 9.97, 24.586], [7.803, 1.225, 24.965], [10.8, 8.066, 19.386], [6.633, 9.93, 19.306], [4.993, 4.717, 25.005], [1.186, 8.224, 23.479], [6.435, 8.222, 23.486], [5.436, 1.394, 17.663], [8.204, 4.075, 17.009], [6.752, 4.715, 21.301], [3.944, 1.17, 21.255], [9.286, 1.25, 21.136], [6.719, 8.136, 21.26], [4.874, 8.364, 18.0], [4.019, 8.361, 20.825], [0.501, 0.596, 14.524], [5.432, 7.921, 19.675], [10.434, 6.803, 14.319], [2.358, 6.377, 15.851], [1.452, 6.338, 19.464], [6.211, 2.796, 15.468], [3.694, 10.185, 16.064], [5.65, 4.258, 17.663], [6.85, 2.86, 19.35], [10.703, 4.661, 19.946], [7.98, 9.949, 17.663], [10.174, 6.018, 16.719], [4.828, 10.108, 17.289], [6.805, 2.984, 17.163], [10.631, 1.608, 17.233], [7.895, 4.409, 13.878], [9.268, 9.908, 16.135], [8.607, 1.837, 14.599], [1.003, 7.346, 15.802], [8.005, 1.39, 17.114], [9.757, 1.061, 15.808], [7.8, 6.388, 15.732], [4.277, 2.974, 19.516], [7.208, 2.857, 13.889], [6.882, 6.376, 19.248], [6.736, 1.2, 21.342]]}, "run_times": ["melt and quench of 2 cells with the learned potential PET-MAD, 64 runs (172 atoms): 2,129 to 6,232 s each on 4 vCPUs (AMD EPYC, Intel Xeon).", "r²SCAN relaxation, 128 runs (172 atoms): 163 to 1,168 s each on 16 vCPUs (AMD EPYC, Intel Xeon).", "HSE06 single point, 4 runs (172 atoms): 788 to 1,011 s each on 16 vCPUs (AMD EPYC)."]}